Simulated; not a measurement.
{"formula": "CaMg2As2", "space_group": "P-3m1", "property": "point defect", "of": {"defect": "interstitial Ca"}, "method": {"name": "r²SCAN supercell at one k-point, searched from several starting structures in PBEsol, corrected for its size, and set against HSE06's band edges", "program": "VASP 6.6.1, with our DFT code for the band edges and the permittivity, and pydefect 0.10.1 for the correction"}, "notes": ["Charges from +2 to 0 were calculated, in a supercell of 50 atoms whose images lie 10.4 Å apart. There, at one mean-value k-point, away from Γ, VASP relaxed six defect structures with PBEsol, and then, with r²SCAN, the best at each charge that the defect held. A relaxation stops, often at its first step in the second functional, once it is predicted to gain under 4 meV more in the first or 8 meV in the second, and that gain is counted. One that runs out of steps may have up to 50 meV left. The size correction (after Kumagai and Oba) uses a static permittivity of 13.2 to 15.6 by axis.", "Only its likeliest places were calculated, so a lower one may have been missed. Only the nearest neighbours are listed, so longer bonds may be left out.", "The remaining notes are on the crystal's structure and ground state.", "The gap in r²SCAN is typically 20 to 30% too narrow, by our tests."], "caution": "Some of these results are doubtful; see the notes after them.", "values": {"host_band_gap_eV": 1.91, "stable_charges": [2, 1, 0], "further_charges_may_be_stable": true, "transition_levels": [{"charges": "+2/+1", "above_valence_band_eV": 1.8, "below_conduction_band_eV": 0.11, "kind": "shallow donor"}, {"charges": "+1/0", "above_valence_band_eV": 1.88, "below_conduction_band_eV": 0.03, "kind": "shallow donor"}], "formation_energy_with_fermi_level_at_valence_band_top_eV": {"+2": -0.47, "+1": 1.33, "0": 3.21}, "formation_energy_with_fermi_level_in_mid_gap_eV": 1.44, "growth_for_these_energies": {"favours_the_defect": "most", "chemical_potentials_from_elements_at_0_K_eV": {"Ca": -0.65}, "in_equilibrium_with": ["elemental Mg", "solid Ca₂MgAs₂ from OQMD"]}, "opposite_growth": {"chemical_potentials_from_elements_at_0_K_eV": {"Ca": -3.0}, "in_equilibrium_with": ["solid Mg₃As₂ from the Materials Project", "solid MgAs₄ from the Materials Project"], "adds_to_formation_energy_eV": 2.35}}, "structure": {"cell": {"a": 4.347, "c": 7.117}, "sites": [["Ca", "1a", 0, 0, 0], ["Mg", "2d", "1/3", "2/3", 0.3662], ["As", "2d", "1/3", "2/3", 0.7492]], "relaxed_in": "r²SCAN", "starting_structure": "a measured one from the Crystallography Open Database"}, "ground_state": {"method": "r²SCAN", "program": "our DFT code", "energy_above_hull_meV_per_atom": 0, "magnetic_order": "none"}, "notes_on_the_results": {"notes": ["Aligned by the mean electrostatic potential, HSE06's valence-band top lies 0.21 eV below r²SCAN's, and its conduction-band bottom 0.04 eV above r²SCAN's, whose gap is 1.66 eV with the supercell's settings. Unless it is said below, a deep level stays put while those edges move, so its depth changes by that edge's shift.", "The level (+2/+1) is shallow: no deeper state of its electron was found by a search that began in PBEsol, and a hydrogen-like model with a calculated band mass of 0.39 free-electron masses binds it by roughly 0.11 eV. The level (+1/0) is shallow: no deeper state of its electron was found by a search that began in PBEsol, and a hydrogen-like model with a calculated band mass of 0.39 free-electron masses binds it by roughly 0.028 eV.", "At a charge of +2, it has 6 Mg at 2.93 Å, 6 As at 2.99 Å and 2 Ca at 3.63 Å.", "From its element at 0 K, whatever else that would form, it costs 0.65 eV less.", "No run was made at a negative charge, since the search stops where PBEsol shows no level of the defect's own for more electrons, so such a state isn't ruled out.", "With the Fermi level less than 0.23 eV above the valence-band top its energy is below zero, so it would form until it had pushed the Fermi level back."], "on_the_method": {"known_error": "This sort of defect wasn't checked systematically, but donors' levels deeper than 0.1 eV were 0.4 eV from measured ones on average, and anion vacancies' 0.6 eV; formation energies were 0.5 eV off for Schottky and Frenkel pairs, nearly all in halides, and a like calculation of neutral oxygen vacancies was 0.8 eV off."}}, "run_times": {"this_property": ["Our DFT code, r²SCAN single point (5 atoms, 108 k-points): 4 s on 4 vCPUs (AMD EPYC).", "Our DFT code, HSE06 single point with band energies (5 atoms, 108 k-points, bands at 2 k-points): 23 s on 16 vCPUs (AMD EPYC).", "Our DFT code, r²SCAN single point with band energies (5 atoms, 196 k-points, bands at 4 k-points): 5 s on 4 vCPUs (AMD EPYC).", "Our DFT code, r²SCAN DFPT Γ-point phonons, permittivity and Born charges with their ground state (5 atoms, 144 k-points, 405-point k-mesh for the density and further k-points of its own for the field's response): 19 s on 16 vCPUs (AMD EPYC).", "pydefect, finite-size charge corrections, 5 runs: 2 s each on 4 vCPUs (AMD EPYC), summing to 10 s.", "Its runs, timed or not, include those on the perfect crystal, and any on an element, but not those behind its hull of competing phases."]}}